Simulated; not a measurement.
{"formula": "CaCoTe2O8", "space_group": "Cmmm", "property": "refractive index and optical absorption", "method": {"name": "r²SCAN+U by independent particles, moved to HSE06's gap, without excitons, local fields, phonons or spin–orbit coupling", "program": "dft", "known_error": "We have no test on magnets, and in our tests on 54 other crystals with direct gaps over 1.2 eV, it missed the refractive index measured below the gap by 3% on average."}, "notes": ["In a magnet one shift for all transitions is crude, and those within an ion's own shell, which colour many such crystals, are missing. If p, d or f levels of Te form a band edge, spin–orbit coupling mixes them, which can brighten a weak or forbidden transition, though not one that parity forbids, and can shrink the spread between polarisations.", "The onsets share the error of HSE06's gap. In our tests on 44 magnetic insulators of 3d metals, HSE06 missed the measured gap, mostly an edge of absorption, by 0.7 eV on average, and was usually too wide.", "The remaining notes are on the crystal's structure and ground state.", "In our tests on oxides, the gap in r²SCAN with a U missed measured ones by 0.5 eV on average, and was about as often too wide as too narrow.", "r²SCAN+U can choose the wrong magnetic order, or give one to a crystal that really has none."], "caution": "Some of these results are doubtful; see the notes after them.", "structure": {"cell": {"a": 6.622, "b": 7.125, "c": 6.241}, "sites": [["Ca", "2a", 0, 0, 0], ["Co", "2d", 0, 0, 0.5], ["Te", "4l", 0, 0.5, 0.2549], ["O", "4i", 0, 0.3264, 0], ["O", "4j", 0, 0.3153, 0.5], ["O", "8o", 0.2202, 0, 0.2642]], "relaxed_in": "r²SCAN+U (U = 2.3 eV on Co)", "starting_structure": "a calculated one from the Alexandria database"}, "values": {"refractive_index_at_long_wavelengths": 2.0, "electronic_permittivity": 4.01, "refractive_index_at_589_nm": 2.08, "refractive_index_at_589_nm_by_polarisation": {"along a": 2.16, "along b": 1.96, "along c": 2.13}, "birefringence_at_long_wavelengths": 0.17, "birefringence_at_589_nm": 0.202, "abbe_number": null, "onset_of_direct_absorption_at_1_per_μm_eV": 2.64, "onset_above_band_gap_eV": 0.67, "onset_of_direct_absorption_at_10_per_μm_eV": 3.51, "direct_absorption_at_589_nm_per_μm": 0, "efficiency_of_an_ideal_solar_cell_0.5_μm_thick_by_direct_absorption_percent": 7.9}, "ground_state": {"method": "r²SCAN+U", "program": "dft", "energy_above_hull_meV_per_atom": 109, "magnetic_order": "antiferromagnetic"}, "notes_on_the_results": {"notes": ["Every transition is moved up by 0.73 eV, which makes the least direct gap 2.29 eV, as in HSE06. The band gap in HSE06 is 1.97 eV, and without phonons nothing is absorbed between the two.", "The transition across r²SCAN+U's least direct gap is forbidden or nearly so: its Kane energy 2|p|²/m is under 0.01 eV. The first transition at that point whose mean Kane energy is 1 eV or more lies 0.88 eV higher.", "Direct absorption that is under 1 per μm, but can still matter in a thick piece, begins at the least direct gap of 2.29 eV.", "Some polarisation reaches 1 per μm at 2.56 eV, and at 2.77 eV all of them do, a spread of 0.21 eV. By axis, it is first reached at 2.56 eV along a, 2.66 eV along b and 2.77 eV along c.", "The mean index rises by 0.0907 from 656 to 486 nm, for an Abbe number of 12.0, which doesn't count, since the crystal absorbs at or near those wavelengths.", "Sunlight (AM1.5G) offers 15.3 mA/cm² above the band gap of 1.97 eV, of which a film 500 nm thick on a mirror, with no reflection at its front, absorbs 5.2 by direct transitions. With only the radiative loss of a perfect absorber with that gap, a film's efficiency would be 7.9%. With so indirect a gap a real film also absorbs with a phonon's help, as silicon does, and could be far more efficient.", "The order of its spins splits polarisations that the given structure makes alike, so the spread of the onsets is unsure, and the birefringence may owe something to that order."]}, "run_times": {"this_property": ["HSE06 single point with band energies (24 atoms, 30 k-points, bands at 6 k-points, spin-polarised): 51 s on 16 vCPUs (AMD EPYC).", "r²SCAN+U single point with independent-particle optics (24 atoms, 128 k-points, 194 bands, k·p interpolation between the k-points, spin-polarised): 88 s on 16 vCPUs (AMD EPYC).", "r²SCAN+U single point with independent-particle optics (24 atoms, 128 k-points, 1 k-point for the optics, 54 empty bands, spin-polarised): 42 s on 16 vCPUs (AMD EPYC).", "Together these used 48 vCPU-minutes."]}}